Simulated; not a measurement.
{"formula": "LaMn4P12", "space_group": "Im-3", "property": "a calculation that gave no result", "of": {"calculation": "magnetocrystalline anisotropy", "settings": {"functional": "r2SCAN", "self-consistent": false}}, "method": {"name": "magnetocrystalline anisotropy, for the crystal as relaxed in r²SCAN", "program": "dft"}, "notes": ["The remaining notes are on the crystal's structure and ground state.", "r²SCAN can give a metal moments that are too large, or that the real one lacks, and can choose the wrong order."], "structure": {"cell": {"a": 7.973}, "sites": [["La", "2a", 0, 0, 0], ["Mn", "8c", 0.25, 0.25, 0.25], ["P", "24g", 0, 0.146, 0.3547]], "relaxed_in": "r²SCAN", "starting_structure": "a calculated one from the Alexandria database"}, "ground_state": {"method": "r²SCAN", "program": "dft", "energy_above_hull_meV_per_atom": 63, "magnetic_order": "ferromagnetic"}, "notes_on_the_results": {"notes": ["No orbital moments are given, since the spins' response to spin–orbit coupling comes out unstable. By its cubic symmetry the crystal has no anisotropy of second order. An unstable response may be the method's fault, or the calculated collinear order may be no minimum."]}, "run_times": {"this_calculation": ["r²SCAN single point with force-theorem magnetic anisotropy, stopped by an error, 3 runs (17 atoms, 6×6×6 k-mesh, spin-polarised): 17 s to 2.1 min each on 16 vCPUs, summing to 2.9 min."]}}